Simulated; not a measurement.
{"formula": "HfS2", "space_group": "P-3m1", "property": "surface energy and band edges", "of": {"face": "(0 0 0 1)", "termination": "S, with Hf at 1.44 Å beneath it as cut"}, "method": {"name": "r²SCAN+rVV10 on a slab, with HSE06 for the band edges that are marked so", "program": "dft", "known_error": "In our tests on ten faces, ionisation energies were on average 0.4 eV off in HSE06 and 0.8 in r²SCAN, and up to 1.1 and 1.7 too low (MgO), and seven faces' affinities 0.3 and 0.4 eV off on average, and up to 0.9 and 1.2; the surface energy is untested."}, "notes": ["Layers, chains or molecules can stay where the learned potential left them, with forces under the limit, so the outer atoms' moves are unsure.", "The cut breaks no bond between nearest neighbours.", "The slab is bare and stoichiometric. A learned potential (PET-OMat) chose its cut and starting positions, from which r²SCAN+rVV10 relaxed it, with its middle held. A reconstruction may have been missed.", "The values leave out spin–orbit coupling.", "The remaining notes are on the crystal's structure and ground state.", "A crystal with this formula and space group has been made, but this one began from another, predicted structure, and needn't have the same arrangement of atoms.", "The gap in r²SCAN+rVV10 is typically 20 to 30% too narrow, by our tests."], "caution": "The crystal's structure or ground state is in some doubt; see the notes after the results.", "structure": {"cell": {"a": 3.63, "c": 5.88}, "sites": [["Hf", "1a", 0, 0, 0], ["S", "2d", "1/3", "2/3", 0.2446]], "relaxed_in": "r²SCAN+rVV10", "starting_structure": "a guess, made by putting other elements into another crystal's structure, and relaxing or resizing it with learned potentials", "slab": {"atoms": 12, "thickness_A": 23.5, "surface_cell": {"a": 3.63, "b": 3.63, "gamma": 120.0}}}, "values": {"surface_energy_J_per_m2": 0.16, "cleavage_energy_meV_per_A2": 19.5, "ionisation_energy_eV": 6.52, "electron_affinity_eV": 5.19, "ionisation_energy_hse06_eV": 6.84, "electron_affinity_hse06_eV": 4.98, "gap_at_face_eV": 1.33, "tensile_surface_stress_averaged_over_directions_N_per_m": -0.1, "outer_atoms_move_out_from_slab_middle_A": {"S": 0.0}}, "ground_state": {"method": "r²SCAN+rVV10", "program": "dft", "energy_above_hull_meV_per_atom": 0, "magnetic_order": "none"}, "notes_on_the_results": {"notes": ["The remaining notes are on the crystal's structure and ground state.", "The crystal's relaxation began in space group P-3m1 with 9 atoms in the primitive cell, and ended within 0.03 Å of a smaller cell in that group.", "Only estimates put some other structures of this formula higher, so one may still be lower. They rest on stored DFT results in the DFT code's r²SCAN, shifted by a fit to the scale of the DFT code's r²SCAN+rVV10. Only the shift depends on structures that a learned potential relaxed."]}, "run_times": {"this_property": ["The learned potential PET-OMat, first guess at the structure, which DFT may not use (3 atoms): 7 s on 4 vCPUs (Intel Xeon).", "The learned potential PET-OMat, screening and relaxations of candidate slabs (at most 128 atoms, 12 faces): 31 s on 16 vCPUs (Intel Xeon).", "r²SCAN+rVV10 relaxation in a fixed cell, 2 runs (25 k-points, cell with vacuum): 8 s (9 atoms, 3 steps) and 8 s (12 atoms, 2 steps) on 4 vCPUs (AMD EPYC).", "r²SCAN+rVV10 single point, 4 runs: from 4 s (3 atoms, 180 k-points) to 8 s (12 atoms, 36 k-points, cell with vacuum) on 4 vCPUs (AMD EPYC), summing to 24 s.", "r²SCAN+rVV10 single point with band energies, 3 runs: from 4 s (3 atoms, 288 k-points, bands at 1 k-point) to 13 s (12 atoms, 36 k-points, bands at 16 k-points, cell with vacuum) on 4 vCPUs (AMD EPYC), summing to 21 s.", "HSE06 single point with band energies (3 atoms, 288 k-points, bands at 5 k-points): 11 s on 16 vCPUs (AMD EPYC).", "HSE06 single point (9 atoms, 16 k-points, cell with vacuum): 20 s on 16 vCPUs (AMD EPYC).", "Together these used 21 vCPU-minutes."]}}